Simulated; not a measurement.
{"formula": "InGa2MoO6", "space_group": "C2/c", "property": "effective masses", "method": {"name": "r²SCAN+U without spin–orbit coupling or phonons, as the bare bands' conductivity masses, averaged over each edge's carriers at 300 K", "program": "The DFT code and BoltzTraP2 26.3.1"}, "notes": ["A carrier's mass is the harmonic mean over directions.", "The distance to the next band is the least at one k-point, among the states within 0.1 eV of the edge.", "Spin–orbit coupling on its heavy atoms can change the masses markedly.", "The moments are held in their order, which a real crystal may have lost at 300 K. Another order, even of nearly the same energy, can halve or double a heavy mass.", "These masses can depend strongly on the U, and with the same U two codes differed by a quarter in one of our tests. Real carriers in such a crystal may hop as small polarons, which are left out.", "Coordinates of k are in the reciprocal axes of the conventional cell.", "The remaining notes are on the crystal's structure and ground state.", "The gap in r²SCAN+U may be too narrow, but a U on Mo or W can also open a gap in a crystal that is really a metal.", "r²SCAN+U can choose the wrong magnetic order, or give one to a crystal that really has none."], "caution": "Some of these results are doubtful; see the notes after them.", "structure": {"cell": {"a": 9.703, "b": 9.253, "c": 5.492, "beta": 99.87}, "sites": [["In", "4e", 0, 0.0945, 0.25], ["Ga", "8f", 0.1888, 0.4103, 0.3001], ["Mo", "4e", 0, 0.7248, 0.25], ["O", "8f", 0.1147, 0.093, 0.6302], ["O", "8f", 0.1163, 0.258, 0.1121], ["O", "8f", 0.1373, 0.4258, 0.6109]], "relaxed_in": "r²SCAN+U (U = 2.7 eV on Mo)", "starting_structure": "a calculated one from the Alexandria database"}, "values": {"electron_mass_mₑ": 0.34, "electron_masses_by_direction_mₑ": {"along b": 0.32, "at 25° from [101]": 0.34, "at 6° from [10−1]": 0.35}, "electron_density_of_states_mass_mₑ": 0.33, "effective_density_of_conduction_states_at_300_K_per_cm3": 4.8e+18, "conduction_bottom_at": "Γ", "distance_to_the_next_conduction_band_of_its_spin_eV": 2.09, "hole_mass_mₑ": 3.3, "hole_masses_by_direction_mₑ": {"at 5° from the normal to the ab plane": 1.5, "at 5° from a": 7.6, "along b": 9.6}, "hole_density_of_states_mass_mₑ": 3.9, "effective_density_of_valence_states_at_300_K_per_cm3": 1.9e+20, "valence_top_at": "zone-boundary point k = (1, 0, −0.5)", "distance_to_the_next_valence_band_of_its_spin_eV": 0.55}, "ground_state": {"method": "r²SCAN+U", "program": "dft", "energy_above_hull_meV_per_atom": 17, "magnetic_order": "antiferromagnetic"}, "notes_on_the_results": {"on_the_method": {"known_error": "We have no test on magnets or on bands as narrow as its holes', whose masses depend strongly on the functional and the U, and whose real carriers often hop as small polarons."}}, "run_times": {"this_property": ["r²SCAN+U single point with band energies, 6 runs (20 atoms, 180 k-points, spin-polarised): from 32 s (bands at 46 k-points) to 99 s (bands at 238 k-points) on 16 vCPUs (AMD EPYC), summing to 6.7 min.", "BoltzTraP2, band interpolation and Boltzmann transport (20 atoms, 4 bands, 602 irreducible k-points): 28 s on 4 vCPUs (AMD EPYC).", "Together these used 1.8 vCPU-hours."]}}